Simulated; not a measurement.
{"formula": "Ag2CdSiSe2S2", "space_group": "C2", "property": "surface energy and band edges", "of": {"face": "(0 0 1)", "termination": "half a plane of Cd, with Se at 0.85 Å beneath it as cut"}, "method": {"name": "r²SCAN on a slab, with HSE06 for the band edges that are marked so", "program": "dft", "known_error": "In our tests on ten faces, ionisation energies were on average 0.4 eV off in HSE06 and 0.8 in r²SCAN, and up to 1.1 and 1.7 too low (MgO), and seven faces' affinities 0.3 and 0.4 eV off on average, and up to 0.9 and 1.2; the surface energy is untested."}, "notes": ["The band edges are the crystal's own, and leave out the face's states in the gap.", "The cut leaves half of one plane on each side, and a face that ends in a whole plane can have very different values.", "The cut breaks 5.4 Ag–Se (2.67 Å), 2.7 Cd–S (2.59 Å) and 2.7 Cd–Se (2.67 Å) bonds per nm², for the two new faces together.", "The slab is bare and stoichiometric. A learned potential (PET-OMat) chose its cut and starting positions, from which r²SCAN relaxed it, with its middle held. A reconstruction may have been missed.", "The remaining notes are on the crystal's structure and ground state.", "r²SCAN puts Cu's and Ag's filled d levels too high, so such a compound's gap is typically 0.6 to 1.1 eV too narrow, and can close."], "caution": "Some of these results are doubtful; see the notes after them.", "values": {"surface_energy_J_per_m2": 0.46, "ionisation_energy_eV": 5.54, "electron_affinity_eV": 4.44, "ionisation_energy_hse06_eV": 5.97, "electron_affinity_hse06_eV": 4.25, "gap_at_face_eV": 0.96, "filled_surface_states_above_valence_top_eV": 0.14, "tensile_surface_stress_averaged_over_directions_N_per_m": -0.2, "outer_atoms_move_out_from_slab_middle_A": {"Cd": -1.35}}, "structure": {"cell": {"a": 13.061, "b": 5.675, "c": 5.685, "beta": 115.06}, "sites": [["Ag", "4c", 0.2498, 0, 0.2875], ["Cd", "2a", 0, 0.5184, 0], ["Si", "2b", 0, 0.0255, 0.5], ["Se", "4c", 0.1207, 0.7959, 0.8344], ["S", "4c", 0.1065, 0.2337, 0.3819]], "relaxed_in": "r²SCAN", "starting_structure": "a calculated one from the Open Quantum Materials Database", "slab": {"atoms": 64, "thickness_A": 20.6, "surface_cell": {"a": 5.68, "b": 13.06, "gamma": 90.0}}}, "ground_state": {"method": "r²SCAN", "program": "dft", "energy_above_hull_meV_per_atom": 33, "magnetic_order": "none"}, "notes_on_the_results": {"notes": ["Relaxing moves Cd atoms by up to 1.4 Å, so the values are of a face that has rearranged, and may no longer end as it was cut.", "Another cut of this face gives 0.41 J/m², as the mean of its two sides."]}, "run_times": {"this_property": ["The learned potential PET-OMat, first guess at the structure, which DFT may not use (8 atoms): 6 s on 4 vCPUs (AMD EPYC).", "The learned potential PET-OMat, screening and relaxations of candidate slabs, 3 runs (at most 128 atoms): from 76 s (1 face) to 6.5 min (15 faces) on 16 vCPUs, summing to 9.3 min.", "r²SCAN relaxation in a fixed cell (24 atoms, 9 k-points, cell with vacuum, 5 steps): 47 s on 4 vCPUs (Intel Xeon Platinum 8488C).", "r²SCAN relaxation in a fixed cell, 9 runs (cell with vacuum): from 33 s (32 atoms, 9 k-points, 5 steps) to 3.6 min (64 atoms, 6 k-points, 10 steps) on 16 vCPUs (Intel Xeon), summing to 16 min.", "r²SCAN single point, 7 runs: from 23 s (16 atoms, 30 k-points) to 60 s (48 atoms, 3 k-points, cell with vacuum) on 4 vCPUs (Intel Xeon), summing to 4.1 min.", "r²SCAN single point, 19 runs: from 15 s (48 atoms, 4 k-points, cell with vacuum) to 3.7 min (64 atoms, 40 k-points, cell with vacuum) on 16 vCPUs (Intel Xeon), summing to 24 min.", "r²SCAN single point with band energies, 5 runs (cell with vacuum): from 1.7 min (32 atoms, 16 k-points, bands at 28 k-points) to 4.2 min (64 atoms, 8 k-points, bands at 18 k-points) on 16 vCPUs (Intel Xeon), summing to 12 min.", "r²SCAN single point with band energies, 2 runs (8 atoms, bands at 1 k-point): 11 s (48 k-points) and 14 s (75 k-points) on 4 vCPUs (Intel Xeon).", "HSE06 single point with band energies (8 atoms, 75 k-points, bands at 2 k-points): 58 s on 16 vCPUs (Intel Xeon).", "HSE06 single point, 4 runs (cell with vacuum): from 67 s (24 atoms, 9 k-points) to 1.9 min (48 atoms, 4 k-points) on 16 vCPUs (Intel Xeon), summing to 6.7 min.", "Together these used 19 vCPU-hours.", "These runs were for 5 cuts of its faces together."]}}